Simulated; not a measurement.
{"title": "H* + H* → H₂(g), at the two atoms of one dimer (Si–H and Si–H) on H-covered Si(001)-2×1, strained by −3.0% in its plane", "sort": "recombinative desorption", "process": "epitaxy on Si from the vapour, or its doping, pretreatment or contamination", "equation": "H* + H* → H₂(g)", "surface": "H-covered Si(001)-2×1, strained by −3.0% in its plane: rows of dimers, eight to a cell. Each dangling bond bears H. The site is the two atoms of one dimer (Si and Si), which each bear H. In the equation, * marks a group on the surface.", "series": [{"series": "recombinative desorption, as the strain changes (reaction: H* + H* → H₂(g); crystal: Si; face: (001)-2×1; cover of the other sites: H; at the two atoms of one dimer (Si–H and Si–H))", "what_changes": "the strain", "here": "strained by −3.0% in its plane"}, {"series": "recombinative desorption, as the cover of the other sites changes (reaction: H* + H* → H₂(g); crystal: Si; face: (001)-2×1; strain: strained by −3.0% in its plane; at the two atoms of one dimer (Si–H and Si–H))", "what_changes": "the cover of the other sites", "here": "H"}, {"series": "recombinative desorption, as the reaction changes (crystal: Si; face: (001)-2×1; cover of the other sites: H; site: the two atoms of one dimer; strain: strained by −3.0% in its plane)", "what_changes": "the reaction", "here": "H* + H* → H₂(g), at the two atoms of one dimer (Si–H and Si–H)"}, {"series": "recombinative desorption, as the crystal changes (reaction: H* + H* → H₂(g); face: (001)-2×1; cover of the other sites: H; site: the two atoms of one dimer; strain: strained by −3.0% in its plane)", "what_changes": "the crystal", "here": "Si, at the two atoms of one dimer (Si–H and Si–H)"}, {"series": "recombinative desorption, as the site changes (reaction: H* + H* → H₂(g); crystal: Si; face: (001)-2×1; cover of the other sites: H; strain: strained by −3.0% in its plane)", "what_changes": "the site", "here": "at the two atoms of one dimer (Si–H and Si–H)"}], "method": {"slab": "The slab has 7 atomic layers, and was built, before its strain, at the bulk's r²SCAN+rVV10 lattice constants. Its lowest two layers are held, as is the underside's ending of H. The top's reconstruction and cover were chosen, and weren't tested against others. For this record DFT relaxed all but the 64 held atoms of the slab's 160 (Si₁₁₂H₄₈), in a periodic cell of 14.91 by 14.91 Å at 90° (2.22 nm²) that is 25 Å high.", "dft": "Plane-wave PAW DFT in our DFT code, with a cutoff of 510 eV (around which the plane waves fade out), the single k-point (0.25, 0.25), Gaussian smearing of 0.02 eV and a dipole correction. Each gas is one molecule in a box, at the same cutoff. Structures were converged on r²SCAN+rVV10's own forces, to 0.03 eV/Å unless a doubt says otherwise, by our optimiser, in which a learned potential only chooses the next point. Each energy is then a single point with a search for lower electronic states, magnetic ones included. The values in HSE06-D3(BJ), rev-vdW-DF2, RPBE and ωB97M-V are such single points on r²SCAN+rVV10's structures, and not those methods' own minima or saddles. RPBE has no dispersion term, so can put a state that dispersion binds, as it does a large adsorbed molecule, far too high.", "search": "Paths were searched with the potential PET-MAD (PET-MAD-S 1.6, learned from r²SCAN without spin), with D3(BJ) added. From 3 choices of reacting atoms it relaxed 95 poses with the bonds half made, tried to climb from 3 of them to saddles, and drove the bonds from 10 other starts, and found 13 paths, repeats included. 2 of the lowest paths were then tried in DFT. The record gives one that runs downhill from the gas if there is one, and otherwise the lowest, preferring those without side reactions. Each saddle has a negative curvature in DFT, and was followed down on both sides. A lower path, or another reaction altogether, may exist.", "clusters": "A value “on a cluster” is the slab's in ωB97M-V, plus the named method's less ωB97M-V's on H14Si9, which is cut from each structure around the reacting atoms, with H on its 12 cut bonds. A gas is its own cluster. Those runs are our DFT code's, all-electron and scalar-relativistic, with the functionals in x2c-TZVPPall with added diffuse functions, and with no counterpoise correction. CCSD(T) is on restricted Hartree–Fock orbitals, with a frozen core and frozen natural orbitals, in x2c-TZVPPall, and MP2 adds the step to x2c-QZVPPall with diffuse functions, without extrapolating. Whatever the cluster leaves out, such as most of a molecule's binding by dispersion, stays the hybrid's. As a test of the cut, the change from r²SCAN+rVV10 to ωB97M-V in the barrier differs by 0.03 eV between cluster and slab, or 1% of that value.", "zero_point_terms": "They are harmonic, from the vibrations of 8 atoms at and around the reacting bonds, with all the others held. Each is for r²SCAN+rVV10's own states, and needn't suit a method whose value is between others."}, "known_errors": ["This sort of step missed our check against measurements. Against 6 measured barriers to the desorption of H₂ from Si, Ge and diamond, and of HCl and HBr from Ge, with zero-point terms added and the lowest of our mechanisms for each, r²SCAN+rVV10 was off by 0.33 eV on average (15% of their mean size), and too high in 4. On the same structures the error was 0.34 eV (15%) in HSE06-D3(BJ), 0.43 eV (19%) in rev-vdW-DF2, 0.49 eV (21%) in RPBE. Of 8 differences over 0.3 eV between those cases, r²SCAN+rVV10 had the right sign in 8, and was off by 0.63 eV (39%) on average. Most of the references rest on desorption peaks with an assumed prefactor, and are uncertain by about 15%. The largest misses, on diamond, are each for one mechanism. ", "In 94 random steps of this kind, a second search with two to four times the tries found a path more than 0.1 eV lower, or one with no barrier, in 6, where barriers averaged 1.0 eV. Six slower ones hadn't ended, and neither search can find a mechanism that wasn't among its routes.", "On our structures, mostly of non-metals, VASP's single points repeated 133 of r²SCAN+rVV10's barriers to 0.008 eV on average (1% of their mean size), and 159 reaction energies to 0.012 eV (1%). A finer k-mesh moved such values by under 0.01 eV on average (under 1%), and by 0.17 eV at most.", "Energies are electronic ones, extrapolated to no smearing, with no zero-point, thermal or entropy terms and no spin–orbit coupling. They hold for this slab and coverage, and the slab's size wasn't varied for this case."], "reacting_bonds": {"site_and_mechanism": "the two groups join and leave", "bonds_to_form": ["H159–H160"], "bonds_to_break": ["Si11–H159", "Si12–H160"]}, "outcome": "One saddle was found on the path.", "values": [{"quantity": "barrier", "definition": "The energy of the saddle less that of the surface before the step.", "eV": {"r²SCAN+rVV10": 2.68, "CCSD(T) on a cluster": 2.94, "HSE06-D3(BJ)": 2.65, "rev-vdW-DF2": 2.52, "RPBE": 2.53, "ωB97M-V": 2.92}, "agreement": "The slab's 4 methods with dispersion span 0.40 eV, or 15% of r²SCAN+rVV10's value.", "zero_point_term_to_add_eV": {"r²SCAN+rVV10": -0.1}}, {"quantity": "reverse barrier", "definition": "The energy of the saddle less that of the path's end.", "eV": {"r²SCAN+rVV10": 0.54, "CCSD(T) on a cluster": 0.74, "HSE06-D3(BJ)": 0.55, "rev-vdW-DF2": 0.65, "RPBE": 0.72, "ωB97M-V": 0.68}, "agreement": "The slab's 4 methods with dispersion span 0.14 eV, or 26% of r²SCAN+rVV10's value.", "zero_point_term_to_add_eV": {"r²SCAN+rVV10": 0.01}}, {"quantity": "reaction energy", "definition": "The energy of the products apart less that of the surface before the step. It's negative where the step releases energy. The surface after is the lowest of 3 relaxed forms.", "eV": {"r²SCAN+rVV10": 2.2, "CCSD(T) on a cluster": 2.27, "HSE06-D3(BJ)": 2.19, "rev-vdW-DF2": 1.94, "RPBE": 1.79, "ωB97M-V": 2.34}, "agreement": "The slab's 4 methods with dispersion agree on the sign, and span 0.40 eV, or 18% of r²SCAN+rVV10's value. RPBE, without dispersion, has the same sign as r²SCAN+rVV10.", "zero_point_term_to_add_eV": {"r²SCAN+rVV10": -0.16}}, {"quantity": "reaction energy before anything leaves", "definition": "The energy of the path's end less that of the surface before the step.", "eV": {"r²SCAN+rVV10": 2.15, "CCSD(T) on a cluster": 2.2, "HSE06-D3(BJ)": 2.1, "rev-vdW-DF2": 1.87, "RPBE": 1.81, "ωB97M-V": 2.24}, "agreement": "The slab's 4 methods with dispersion agree on the sign, and span 0.37 eV, or 17% of r²SCAN+rVV10's value. RPBE, without dispersion, has the same sign as r²SCAN+rVV10.", "zero_point_term_to_add_eV": {"r²SCAN+rVV10": -0.11}}, {"quantity": "desorption energy of what leaves", "definition": "The energy of the products apart less that of the path's end. It includes the surface's relaxation afterwards, and no barrier to it was searched for.", "eV": {"r²SCAN+rVV10": 0.06, "CCSD(T) on a cluster": 0.07, "HSE06-D3(BJ)": 0.09, "rev-vdW-DF2": 0.07, "RPBE": -0.02, "ωB97M-V": 0.1}, "agreement": "The slab's 4 methods with dispersion agree on the sign, and span 0.04 eV.", "zero_point_term_to_add_eV": {"r²SCAN+rVV10": -0.05}}], "rate_constants": {"about": "log₁₀ of rates in s⁻¹ over one saddle at one site, by harmonic transition-state theory. Each takes its method's energies, and r²SCAN+rVV10's quantum vibrations of the atoms that the zero-point terms cover, with those under 50 cm⁻¹ raised to that. The spread is that of the methods with dispersion. It isn't the whole error, since tunnelling, other paths, anharmonic motion and the other atoms' entropy are left out. None is given where a barrier is too low for the theory, or from a molecule that the method binds by under 3kT. They haven't been checked against measurements, and aren't rates of growth or etching.", "tables": [{"of": "From the surface before the step over the saddle.", "rates": [{"celsius": 400, "log10_per_second": {"r²SCAN+rVV10": -6.2, "CCSD(T) on a cluster": -8.1, "HSE06-D3(BJ)": -5.9, "rev-vdW-DF2": -5.0, "RPBE": -5.0, "ωB97M-V": -8.0}, "spread_in_decades": 3.1}, {"celsius": 600, "log10_per_second": {"r²SCAN+rVV10": -1.7, "CCSD(T) on a cluster": -3.2, "HSE06-D3(BJ)": -1.5, "rev-vdW-DF2": -0.7, "RPBE": -0.8, "ωB97M-V": -3.1}, "spread_in_decades": 2.5}, {"celsius": 800, "log10_per_second": {"r²SCAN+rVV10": 1.1, "CCSD(T) on a cluster": -0.1, "HSE06-D3(BJ)": 1.3, "rev-vdW-DF2": 1.9, "RPBE": 1.9, "ωB97M-V": 0.0}, "spread_in_decades": 2.0}, {"celsius": 1000, "log10_per_second": {"r²SCAN+rVV10": 3.1, "CCSD(T) on a cluster": 2.1, "HSE06-D3(BJ)": 3.2, "rev-vdW-DF2": 3.7, "RPBE": 3.7, "ωB97M-V": 2.2}, "spread_in_decades": 1.6}]}]}, "notes": ["HSE06-D3(BJ)'s values are less sure, since the program warned of the path's end and the surface after the step (dispersion reference change)."], "states": {"about": "All of these are r²SCAN+rVV10's, unless a key names another method. An atom's number is its place in the cell, and a bonded neighbour is any atom within about 1.3 times the sum of the covalent radii, which at a saddle can be a mere contact. Energies count from the surface before the step, with any arriving gas far away. An imaginary wavenumber is from DFT's curvature along a direction that the optimiser's model gave, so its size is a lower limit. Stiff vibrations are the harmonic ones above 1300 cm⁻¹, of the atoms around the reacting bonds alone. Bader's charges are left out where their basins were doubtful, and on a slab with covalent bonds between like atoms, where their signs can mislead. Löwdin's are on another scale, and are too positive by the electrons that their orbitals miss, as their mean shows. A slab's gap and edges are those of the whole thin slab at its k-points, surface states and underside included, so they aren't the material's own. Those points omit Γ, so they can overstate even the slab's gap, and serve only to compare states. Where a molecule has no bound empty level, its LUMO is a state of its box. The dipole is the whole cell's, and is positive where its positive end is on top.", "in_order": [{"state": "the surface before the step", "is": "a minimum", "energy_eV": 0.0, "lengths_Å": {"H159–H160": 3.55, "Si11–H159": 1.49, "Si12–H160": 1.49}, "stiff_vibrations_per_cm": [2158, 2165], "bonded_neighbours_Å": {"Si11": "H159 1.49, Si23 2.33, Si27 2.33, Si12 2.40", "Si12": "H160 1.49, Si28 2.33, Si24 2.33, Si11 2.40", "H159": "Si11 1.49", "H160": "Si12 1.49"}, "loewdin_charges_e": {"Si11": 0.15, "Si12": 0.15, "H159": -0.04, "H160": -0.04, "mean of all atoms": 0.04}, "gap_eV": {"r²SCAN+rVV10": 1.74, "HSE06-D3(BJ)": 2.22}, "band_edges_from_the_vacuum_eV": {"r²SCAN+rVV10": {"highest_filled": -5.13, "lowest_empty": -3.39}, "HSE06-D3(BJ)": {"highest_filled": -5.39, "lowest_empty": -3.17}}, "dipole_e_Å": 0.26}, {"state": "the path's start", "is": "a minimum", "energy_eV": 0.0, "lengths_Å": {"H159–H160": 3.55, "Si11–H159": 1.49, "Si12–H160": 1.49}}, {"state": "the saddle", "is": "a saddle", "energy_eV": 2.68, "lengths_Å": {"H159–H160": 0.99, "Si11–H159": 1.67, "Si12–H160": 2.1}, "angles_deg": {"Si11–H159–H160": 75, "Si12–H160–H159": 150}, "imaginary_wavenumber_per_cm": 924, "stiff_vibrations_per_cm": [1504, 1809], "bonded_neighbours_Å": {"Si11": "H159 1.67, H160 1.70, Si23 2.31, Si27 2.31, Si12 2.42", "Si12": "Si24 2.36, Si28 2.36, Si11 2.42", "H159": "H160 0.99, Si11 1.67", "H160": "H159 0.99, Si11 1.70"}, "loewdin_charges_e": {"Si11": 0.27, "Si12": -0.21, "H159": 0.04, "H160": 0.16, "mean of all atoms": 0.04}, "gap_eV": {"r²SCAN+rVV10": 1.71, "HSE06-D3(BJ)": 2.16}, "dipole_e_Å": 0.28}, {"state": "the path's end", "is": "a minimum", "energy_eV": 2.15, "lengths_Å": {"H159–H160": 0.74, "Si11–H159": 3.16, "Si12–H160": 4.07}, "stiff_vibrations_per_cm": [4373], "bonded_neighbours_Å": {"Si11": "Si23 2.30, Si27 2.30, Si12 2.32", "Si12": "Si11 2.32, Si24 2.37, Si28 2.37", "H159": "H160 0.74", "H160": "H159 0.74"}, "loewdin_charges_e": {"Si11": 0.26, "Si12": -0.15, "H159": 0.04, "H160": 0.04, "mean of all atoms": 0.04}, "gap_eV": {"r²SCAN+rVV10": 1.29, "HSE06-D3(BJ)": 1.74}, "dipole_e_Å": 0.21}, {"state": "the surface after the step", "is": "a minimum", "bonded_neighbours_Å": {"Si11": "Si23 2.30, Si27 2.30, Si12 2.31", "Si12": "Si11 2.31, Si28 2.37, Si24 2.37"}, "loewdin_charges_e": {"Si11": 0.26, "Si12": -0.14, "mean of all atoms": 0.04}, "gap_eV": {"r²SCAN+rVV10": 1.23, "HSE06-D3(BJ)": 1.68}, "band_edges_from_the_vacuum_eV": {"r²SCAN+rVV10": {"highest_filled": -5.16, "lowest_empty": -3.93}, "HSE06-D3(BJ)": {"highest_filled": -5.4, "lowest_empty": -3.72}}, "dipole_e_Å": 0.19}, {"state": "the leaving gas", "is": "a molecule of H₂", "lengths_Å": {"H159–H160": 0.74}, "stiff_vibrations_per_cm": [4429], "bonded_neighbours_Å": {"H159": "H160 0.74", "H160": "H159 0.74"}, "loewdin_charges_e": {"H159": 0.04, "H160": 0.04, "mean of all atoms": 0.04}, "homo_lumo_gap_eV": {"r²SCAN+rVV10": 10.91, "HSE06-D3(BJ)": 11.49}}]}, "structures": {"about": "Positions in Å of the reacting groups and the atoms that hold them, with the vacuum along +z. The slab is periodic in its plane, so two bonded atoms may be printed a cell apart. The minima and saddles are r²SCAN+rVV10's.", "the path's start": "Si11 8.12 7.46 15.20; Si12 10.52 7.46 15.20; Si23 7.55 5.59 13.94; Si24 11.10 5.59 13.94; Si27 7.55 9.32 13.94; Si28 11.10 9.32 13.94; H159 7.54 7.46 16.58; H160 11.09 7.46 16.58", "the saddle": "Si11 8.35 7.46 14.86; Si12 10.70 7.46 15.45; Si23 7.55 5.52 13.90; Si24 11.08 5.66 13.98; Si27 7.55 9.40 13.90; Si28 11.08 9.26 13.98; H159 7.88 7.46 16.47; H160 8.87 7.46 16.48", "the path's end": "Si11 8.55 7.46 14.74; Si12 10.75 7.46 15.49; Si23 7.55 5.55 13.93; Si24 11.08 5.66 13.98; Si27 7.55 9.36 13.93; Si28 11.08 9.25 13.98; H159 6.54 7.41 17.18; H160 7.21 7.40 17.50"}, "run_times": ["relaxations with the learned potential PET-MAD and D3(BJ) (160 atoms): 23 s on 8 vCPUs (AMD EPYC).", "search for the step's paths with the learned potential PET-MAD and D3(BJ) (160 atoms): 1,047 s on 16 vCPUs (AMD EPYC).", "r²SCAN+rVV10 relaxation in our DFT code, with the learned potential PET-MAD choosing the steps, 4 runs (158 to 160 atoms): 58 to 109 s each on 16 vCPUs (AMD EPYC, Intel Xeon).", "r²SCAN+rVV10 single point in our DFT code, with a search for lower electronic states, 8 runs (158 to 160 atoms): 149 to 307 s each on 16 vCPUs (AMD EPYC).", "r²SCAN+rVV10 search for saddles and their ends in our DFT code, with the learned potential PET-MAD choosing the steps (160 atoms): 1,884 s on 16 vCPUs (AMD EPYC).", "r²SCAN+rVV10 relaxation of a molecule in our DFT code, with the learned potential PET-MAD choosing the steps (2 atoms): 23 s on 8 vCPUs (AMD EPYC).", "r²SCAN+rVV10 single point of a molecule in our DFT code, with a search for lower electronic states (2 atoms): 28 s on 8 vCPUs (AMD EPYC).", "rev-vdW-DF2 single point of a molecule in our DFT code, with a search for lower electronic states (2 atoms): 15 s on 8 vCPUs (AMD EPYC).", "RPBE single point of a molecule in our DFT code, with a search for lower electronic states (2 atoms): 10 s on 8 vCPUs (AMD EPYC).", "HSE06-D3(BJ) single point of a molecule in our DFT code, with a search for lower electronic states (2 atoms): 12 s on 8 vCPUs (Intel Xeon).", "ωB97M-V single point of a molecule in our DFT code, with a search for lower electronic states (2 atoms): 46 s on 8 vCPUs (Intel Xeon).", "rev-vdW-DF2 single point in our DFT code, with a search for lower electronic states (160 atoms): 92 s on 16 vCPUs (AMD EPYC).", "RPBE single point in our DFT code, with a search for lower electronic states (160 atoms): 77 s on 16 vCPUs (Intel Xeon).", "HSE06-D3(BJ) single point in our DFT code, with a search for lower electronic states (160 atoms): 27 s on one H200.", "ωB97M-V single point in our DFT code, with a search for lower electronic states (160 atoms): 61 s on one H200.", "rev-vdW-DF2 single points on 3 structures in our DFT code, with a search for lower electronic states (160 atoms): 192 s on 16 vCPUs (AMD EPYC).", "RPBE single points on 3 structures in our DFT code, with a search for lower electronic states (160 atoms): 225 s on 16 vCPUs (Intel Xeon).", "HSE06-D3(BJ) single points on 3 structures in our DFT code, with a search for lower electronic states (160 atoms): 68 s on one H200.", "ωB97M-V single points on 3 structures in our DFT code, with a search for lower electronic states (160 atoms): 169 s on one H200.", "r²SCAN+rVV10 force constants by finite differences in our DFT code, 4 runs (158 to 160 atoms): 476 to 818 s each on 16 vCPUs (AMD EPYC, Intel Xeon).", "r²SCAN+rVV10 force constants by finite differences in our DFT code (2 atoms): 25 s on 8 vCPUs (Intel Xeon).", "single points of a molecule or a capped cluster in HSE06-D3(BJ), ωB97M-V, r²SCAN+rVV10, in a triple-zeta basis, in our DFT code, 5 runs (2 to 23 atoms): 7 to 75 s each on 8 vCPUs (Intel Xeon).", "CCSD(T) of a molecule or a capped cluster in a triple-zeta basis, with MP2 in a quadruple-zeta one, in our DFT code, 4 runs (21 to 23 atoms): 102 to 200 s each on 32 vCPUs (AMD EPYC, Intel Xeon).", "CCSD(T) of a molecule or a capped cluster in a triple-zeta basis, with MP2 in a quadruple-zeta one, in our DFT code (2 atoms): 7 s on 8 vCPUs (Intel Xeon)."]}